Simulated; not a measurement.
{"formula": "Ba3Y2WO9", "space_group": "P-3m1", "property": "refractive index and optical absorption", "method": {"name": "r²SCAN by independent particles, moved to HSE06's gap, without excitons, local fields, phonons or spin–orbit coupling", "program": "dft", "known_error": "In our tests on 54 crystals with direct gaps over 1.2 eV, it missed the refractive index measured below the gap by 3% on average, while Abbe numbers were about a quarter too high, and absorption near the edge was often only half the measured."}, "notes": ["If p, d or f levels of W form a band edge, spin–orbit coupling mixes them, which can brighten a weak or forbidden transition, though not one that parity forbids.", "The onsets share the error of HSE06's gap. In our tests on 25 oxides of early transition metals to which it gave 2 to 4 eV, HSE06 missed the measured gap, mostly an edge of absorption, by 0.4 eV on average, and was usually too wide.", "The remaining notes are on the crystal's structure and ground state.", "The gap in r²SCAN is typically 20 to 30% too narrow, by our tests."], "caution": "Some of these results are doubtful; see the notes after them.", "values": {"refractive_index_at_long_wavelengths": 2.04, "electronic_permittivity": 4.15, "refractive_index_at_589_nm": 2.09, "birefringence_at_long_wavelengths": 0.003, "birefringence_at_589_nm": 0.004, "abbe_number": 28, "onset_of_direct_absorption_at_1_per_μm_eV": 4.21, "onset_above_band_gap_eV": 0.33, "onset_of_direct_absorption_at_10_per_μm_eV": 4.68, "direct_absorption_at_589_nm_per_μm": 0, "efficiency_of_an_ideal_solar_cell_0.5_μm_thick_by_direct_absorption_percent": 0.0}, "structure": {"cell": {"a": 6.041, "c": 7.373}, "sites": [["Ba", "1a", 0, 0, 0], ["Ba", "2d", "1/3", "2/3", 0.3137], ["Y", "2d", "1/3", "2/3", 0.8285], ["W", "1b", 0, 0, 0.5], ["O", "3e", 0.5, 0, 0], ["O", "6i", 0.1511, 0.8489, 0.6496]], "relaxed_in": "r²SCAN", "starting_structure": "a guess, made by putting other elements into another crystal's structure, and relaxing or resizing it with learned potentials"}, "ground_state": {"method": "r²SCAN", "program": "dft", "energy_above_hull_meV_per_atom": 0, "magnetic_order": "none"}, "notes_on_the_results": {"notes": ["Every transition is moved up by 0.95 eV, which makes the least direct gap 3.95 eV, as in HSE06. The band gap in HSE06 is 3.88 eV, and without phonons nothing is absorbed between the two.", "The transition across r²SCAN's least direct gap, at Γ, is forbidden or nearly so: its Kane energy 2|p|²/m is under 0.01 eV. The first transition at that point whose mean Kane energy is 1 eV or more lies 1.15 eV higher.", "The polarisations' onsets lie close together: their spread, from where one reaches 1 per μm to where all do, is 0.06 eV.", "Up to 11 eV, the mean ε₂, smoothed, has peaks of 5.8 at 5.8 eV, 5.6 at 8.3 eV and 4.7 at 10.7 eV.", "Spin–orbit coupling, which is left out, narrows the least direct gap by 0.06 eV, and may move the onsets by as much."]}, "run_times": {"this_property": ["HSE06 single point with band energies (15 atoms, 36 k-points, bands at 2 k-points): 22 s on 16 vCPUs (AMD EPYC).", "r²SCAN single point with independent-particle optics, 2 runs (15 atoms, 100 k-points): 13 s (1 k-point for the optics, 55 empty bands) and 11 min (79 empty bands) on 4 vCPUs (AMD EPYC).", "Together these used 52 vCPU-minutes."]}}